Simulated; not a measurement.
{"formula": "K2PaCl4F2", "space_group": "C2/m", "property": "band gap", "method": {"name": "HSE06, without phonons or spin–orbit coupling", "program": "dft", "known_error": "We have no test on such magnets, and in our tests on four magnetic dioxides of actinides HSE06 missed the measured gap by 0.3 eV on average."}, "notes": ["Spin–orbit coupling, which is left out, splits a partly filled f shell, and may change this gap markedly.", "Coordinates of k are in the reciprocal axes of the conventional cell.", "The remaining notes are on the crystal's structure and ground state.", "Few compounds of Pa have been made, so a missing competing phase is likelier than usual.", "A partly filled 5f shell has several states in r²SCAN, and a calculation can end in one that is up to 0.1 eV per atom above the lowest, with another gap and another ranking of the magnetic orders.", "r²SCAN puts the filled 5f levels of protactinium too high and the empty ones too low, so the real gap may be much wider than r²SCAN's, as it was by 1.5 to 2 eV in our tests of three dioxides.", "r²SCAN+rVV10 can choose the wrong magnetic order, or give one to a crystal that really has none."], "caution": "The crystal's structure or ground state is in some doubt; see the notes after the results.", "values": {"band_gap_eV": 3.34, "gap_type": "direct", "valence_top_at": "zone-boundary point k = (0.5, 0.5, 0)", "conduction_bottom_at": "zone-boundary point k = (0.5, 0.5, 0)", "least_direct_gap_eV": 3.34, "band_gap_with_spin_orbit_eV": null, "sizes_of_the_largest_moments_within_atomic_spheres_μB": {"Pa": 0.76}}, "structure": {"cell": {"a": 11.266, "b": 7.495, "c": 5.392, "beta": 99.83}, "sites": [["K", "4i", 0.3339, 0, 0.6827], ["Pa", "2a", 0, 0, 0], ["Cl", "8j", 0.1097, 0.2634, 0.7868], ["F", "4i", 0.146, 0, 0.3034]], "relaxed_in": "r²SCAN+rVV10", "starting_structure": "a calculated one from the Alexandria database"}, "ground_state": {"method": "r²SCAN+rVV10", "program": "dft", "energy_above_hull_meV_per_atom": 31, "band_gap_eV": 1.25, "band_gap_with_spin_orbit_eV": 1.02, "magnetic_order": "ferromagnetic", "kind_of_order_is_decided_in_this_method": false}, "notes_on_the_results": {"notes": ["Both edges belong to the majority spin.", "HSE06 with spin–orbit coupling isn't set up here for magnets. The change that the coupling makes in r²SCAN+rVV10 would leave a gap of 3.11 eV, but what it does to this partly filled shell there needn't hold in HSE06.", "The remaining notes are on the crystal's structure and ground state.", "The ground state's moments on protactinium are the spins alone, without the orbital moments that spin–orbit coupling brings. The real moments on protactinium, and their order, may be quite different, or they may vanish.", "The magnetic order is undecided, since the lowest states are too close to rank with confidence.", "The gap depends on the order: in r²SCAN+rVV10 and on the same k-points, another state, with opposed spins and no net moment, has a gap that is 0.06 eV wider."]}, "run_times": {"this_property": ["HSE06 single point with band energies, 2 runs (9 atoms, 36 k-points, bands at 7 k-points, spin-polarised): 2.1 to 2.8 min each on 16 vCPUs (Intel Xeon).", "PBEsol+U single point, 2 runs (9 atoms, 12 k-points, spin-polarised): 8 to 11 s each on 4 vCPUs (Intel Xeon).", "PBEsol+U search for the lowest filling of the orbitals (9 atoms, 12 k-points, spin-polarised, light settings): 39 s on 4 vCPUs (Intel Xeon).", "Together these used 82 vCPU-minutes."]}}